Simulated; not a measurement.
{"formula": "Li3In2", "space_group": "R-3m", "property": "surface energy and work function", "of": {"face": "(0 0 0 1)", "termination": "half a plane of Li, with Li at 1.03 Å and In at 1.86 Å beneath it as cut"}, "method": {"name": "r²SCAN on a slab", "program": "dft", "known_error": "In our r²SCAN tests, work functions were 0.2 eV too low on average and up to 0.7 (37 faces of 16 crystals), and five elements' mean surface energies within 21% of measurement; compounds' are untested."}, "notes": ["The surface stress is rough: in our test on one face of a metal, it went from 0.8 to 1.9 N/m with the mesh and the thickness.", "The cut leaves half of one plane on each side, and a face that ends in a whole plane can have very different values.", "The cut breaks 30.9 Li–In (2.89 to 3.30 Å) and 15.5 Li–Li (2.92 Å) bonds per nm², for the two new faces together.", "The slab is bare and stoichiometric. A learned potential (PET-OMat) chose its cut and starting positions, from which r²SCAN relaxed it. A reconstruction may have been missed, and no other thickness was tried."], "values": {"surface_energy_J_per_m2": 0.63, "work_function_eV": 2.99, "tensile_surface_stress_averaged_over_directions_N_per_m": 0.4, "outer_atoms_move_out_from_slab_middle_A": {"Li": -0.43}}, "structure": {"cell": {"a": 4.732, "c": 14.652}, "sites": [["Li", "3a", 0, 0, 0], ["Li", "6c", 0, 0, 0.4037], ["In", "6c", 0, 0, 0.2065]], "relaxed_in": "r²SCAN", "starting_structure": "a measured one from the Crystallography Open Database", "slab": {"atoms": 30, "thickness_A": 14.7, "surface_cell": {"a": 4.73, "b": 8.2, "gamma": 90.0}}}, "ground_state": {"method": "r²SCAN", "program": "dft", "energy_above_hull_meV_per_atom": 0, "magnetic_order": "none"}, "notes_on_the_results": {"notes": ["Another cut of this face gives 0.61 J/m², as the mean of its two sides."]}, "run_times": {"this_property": ["The learned potential PET-OMat, first guess at the structure, which DFT may not use (5 atoms): 10 s on 4 vCPUs (Intel Xeon).", "The learned potential PET-OMat, screening and relaxations of candidate slabs, 3 runs (at most 112 atoms): from 36 s (1 face) to 1.7 min (15 faces) on 16 vCPUs, summing to 3.0 min.", "r²SCAN relaxation in a fixed cell, 5 runs (cell with vacuum): from 8 s (15 atoms, 64 k-points, 4 steps) to 39 s (40 atoms, 28 k-points, 4 steps) on 16 vCPUs (Intel Xeon), summing to 2.2 min.", "r²SCAN single point, 4 runs: from 33 s (5 atoms, 2,016 k-points) to 76 s (5 atoms, 2,280 k-points) on 4 vCPUs (Intel Xeon), summing to 3.7 min.", "r²SCAN single point, 6 runs: from 23 s (20 atoms, 144 k-points, cell with vacuum) to 35 s (40 atoms, 60 k-points, cell with vacuum) on 16 vCPUs (Intel Xeon), summing to 3.0 min.", "Together these used 2.4 vCPU-hours.", "These runs were for 5 cuts of its faces together."]}}